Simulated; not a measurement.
{"material": "amorphous SiO₂/largely crystalline HfO₂ with an oxide layer of 50% B and 50% Sc", "family": "dipole layers between amorphous silica and largely crystalline hafnia", "design": {"dopant": "B", "codopant": "Sc", "share": 50}, "added_cations_1e14_per_cm2": {"B": 3.63, "Sc": 3.63}, "method": "Learned potentials made this structure. NEP89 quenched the two films, and PET-MAD relaxed them, and then, with every mass set to 25 u, melted the middle of the stack at 5000 K, held it at 3200 K for 4.5 ps, cooled it to 1400 K in 9 ps and then to 100 K, and relaxed it. r²SCAN at 500 eV (PAW, Γ point, dipole correction) then relaxed it for up to 12 steps, towards 0.12 eV/Å. Atoms tagged 0 stayed where the potentials put them, and those tagged 2 moved as one body. The undoped stacks' and crystalline oxides' values were calculated beforehand in the DFT code, with the same PAW files. A threshold shift is the vacuum step of a blank, which is the same stack with a layer of HfO₂, less this stack's.", "check_against_measurements": "This method missed its check: for six elements, differences between mean shifts were 0.32 V off, where 0.25 was allowed and predicting no change gives 0.44. That supports a large change's direction, and not its size. The other quantities are unchecked. No measured shift was compared for B. Measured with Sc alone, in other stacks: −0.05 V for a whole film of its oxide, with fixed charge taken out (Adachi et al., ECS Transactions 11(4), 157, 2007).", "limits": "There is no silicon channel, gate metal or fixed charge, and the layer was put at the interface by hand. The potentials have no explicit long-range electrostatics. PET-MAD's energies favour large dipoles more than r²SCAN's do, so it probably exaggerates differences between layers. The slab's free faces can set its gap. The melt's height is fixed by an assumed volume for each oxide, which the added thickness mostly repeats.", "note": "This is one small glass. Its step scatters from glass to glass by 0.6 to 1.2 V, depending on the layer, so only the mean of many is a prediction. A state's shares are as the DFT code divides it among the atoms, and another division would give other shares.", "zero_of_the_shifts": "The blank only adds HfO₂ to HfO₂, which should shift nothing, yet its vacuum step lies 0.26 ± 0.05 V from that of the stack with no layer, for an unknown cause. So the zero of these shifts is unsure by about that much, and those from the blank were mostly more negative than the measured ones. This layer's mean shift is negative from the blank and positive from the stack with no layer, so the calculation doesn't show which way it moves a threshold.", "threshold_shift_of_all_cells_V": {"mean": -0.208, "standard_error": 0.075, "cells": 126, "mean_from_the_stack_with_no_layer": 0.061}, "r2SCAN": {"vacuum_step_hafnia_less_silica_eV": -1.836, "slab_gap_eV": 4.195, "highest_filled_state_shares": {"O": 0.94, "Si": 0.0, "Hf": 0.06, "B": 0.0, "Sc": 0.0}, "lowest_empty_state_shares": {"O": 0.43, "Si": 0.0, "Hf": 0.54, "B": 0.0, "Sc": 0.03}, "threshold_shift_V": 0.745, "largest_force_left_eV_per_angstrom": 0.286, "dopants": {"B": {"effective_coordination_number": 2.94, "oxygen_bond_angstrom": 1.368, "share_of_its_oxygens_on_Si": 0.17, "share_of_its_oxygens_on_Hf": 0.75}, "Sc": {"effective_coordination_number": 4.36, "oxygen_bond_angstrom": 2.042, "share_of_its_oxygens_on_Si": 0.17, "share_of_its_oxygens_on_Hf": 0.89}}, "Si_O_Si_bridges": 43, "oxygens_on_one_Si": 10, "O_O_bonds": 0}, "structure_from_the_learned_potentials": {"cell_angstrom": [10.5, 10.5, 29.0], "elements": "O O O Si O O Si Si O O O O O O Si O O Si Si O O O Si O O Si Si Si Si O O O Si Si O O O O O O O O O Si O Si O O O O O O Si Si Si O Si O Si O Si O O Si O Si Si O O O O O O O Hf Hf O O O Hf O O O Hf O Hf Hf O O O O Hf O Hf O O Hf O Hf O Hf O O Hf O Hf O O O O O O Hf O O O O Hf Hf Hf O O O O O Hf O Hf O O O Hf Hf Hf O O Hf O Hf O O O O O O O O O B B O O O O Sc Sc B O Sc O O B Sc O", "tags": "01010100010011000111100111110000001010000111001100110011100000001111001121211112211112222111111121111222212212222111221122211112121121122122112111111111111111111111", "positions_angstrom": [[1.491, 1.993, 8.904], [2.184, 4.205, 10.22], [9.067, 2.102, 5.399], [8.372, 9.039, 10.718], [9.126, 8.83, 7.556], [7.057, 7.303, 19.02], [10.117, 4.784, 8.28], [3.852, 3.66, 6.568], [1.049, 8.034, 7.623], [4.926, 8.455, 10.36], [8.272, 7.332, 5.556], [5.706, 0.946, 8.126], [7.276, 2.223, 9.719], [0.48, 10.179, 8.633], [5.2, 6.271, 7.182], [8.322, 10.027, 5.361], [3.523, 3.583, 8.128], [0.922, 0.696, 9.755], [2.077, 8.796, 11.413], [1.154, 5.758, 11.936], [5.444, 0.651, 15.409], [2.605, 4.09, 5.655], [10.39, 8.672, 8.559], [1.815, 10.303, 10.841], [0.866, 8.266, 12.361], [7.121, 2.918, 11.157], [9.898, 2.005, 11.973], [0.839, 4.483, 11.026], [1.323, 4.971, 6.03], [8.034, 4.657, 5.752], [4.728, 7.453, 6.176], [4.507, 6.543, 8.63], [7.152, 0.854, 8.877], [3.943, 8.838, 6.472], [2.443, 7.803, 10.147], [4.949, 4.838, 6.478], [10.157, 4.757, 9.9], [9.481, 3.463, 7.576], [6.614, 1.457, 5.68], [8.233, 0.871, 7.658], [0.058, 4.29, 5.29], [7.52, 10.078, 9.8], [3.794, 0.951, 12.931], [3.846, 7.886, 9.282], [1.112, 4.947, 7.658], [1.286, 8.006, 6.01], [10.138, 1.255, 10.563], [3.664, 2.124, 10.464], [4.82, 10.1, 6.045], [6.773, 6.34, 7.443], [8.612, 10.066, 14.449], [9.735, 8.371, 10.009], [9.26, 3.594, 5.959], [5.319, 1.043, 6.535], [2.757, 2.948, 9.392], [5.299, 6.611, 12.311], [4.208, 2.225, 12.02], [9.29, 6.03, 7.641], [9.034, 8.709, 5.932], [0.013, 8.662, 5.282], [8.076, 6.075, 6.559], [2.578, 8.879, 5.622], [1.52, 6.485, 5.533], [8.101, 0.973, 6.035], [7.434, 7.77, 11.005], [4.954, 8.177, 11.96], [0.367, 6.799, 12.879], [3.397, 8.663, 12.396], [3.565, 8.89, 8.051], [4.25, 2.17, 6.139], [8.786, 9.752, 12.098], [8.396, 2.563, 12.084], [6.902, 5.448, 23.011], [5.62, 5.238, 17.647], [4.19, 5.685, 23.111], [5.821, 8.889, 18.59], [3.356, 8.662, 15.206], [1.267, 3.773, 19.402], [2.489, 6.097, 20.142], [4.307, 1.782, 23.151], [8.214, 0.334, 23.153], [9.102, 9.376, 18.155], [4.19, 3.602, 19.259], [8.916, 7.613, 19.702], [8.593, 3.114, 18.168], [6.972, 7.376, 22.325], [1.408, 3.641, 21.542], [5.269, 7.398, 23.544], [10.488, 3.565, 23.13], [6.922, 4.264, 19.793], [5.744, 9.11, 13.019], [4.258, 4.099, 16.693], [0.972, 6.956, 17.003], [4.396, 10.014, 14.173], [8.269, 1.485, 20.76], [2.985, 5.484, 17.657], [9.565, 9.156, 22.946], [3.185, 9.369, 21.008], [7.637, 4.879, 18.088], [0.82, 6.532, 14.445], [8.225, 1.283, 18.75], [8.031, 8.134, 23.718], [8.317, 6.258, 21.18], [9.18, 5.185, 22.705], [5.698, 2.032, 21.718], [3.763, 1.76, 18.623], [2.721, 2.192, 22.069], [4.901, 5.472, 21.296], [10.149, 0.93, 18.079], [2.336, 5.098, 22.548], [2.985, 0.074, 23.31], [8.49, 9.089, 21.236], [6.392, 3.954, 21.563], [10.048, 0.951, 13.193], [4.214, 7.725, 18.848], [0.363, 4.411, 16.917], [10.264, 6.845, 23.191], [4.18, 9.012, 22.78], [7.454, 6.14, 12.069], [8.085, 9.328, 16.178], [4.638, 3.732, 23.625], [5.498, 0.093, 23.271], [8.025, 3.372, 22.609], [4.296, 10.301, 18.242], [0.401, 7.388, 19.825], [1.044, 5.726, 18.697], [7.29, 0.822, 16.912], [9.392, 1.877, 22.488], [7.996, 4.868, 15.968], [0.213, 0.428, 23.098], [9.309, 6.018, 18.282], [9.997, 6.05, 15.994], [6.834, 0.192, 21.645], [4.282, 5.694, 19.297], [5.375, 2.215, 17.235], [2.884, 7.426, 23.006], [1.694, 0.296, 21.577], [8.834, 7.588, 15.859], [1.3, 6.903, 21.799], [5.805, 8.846, 21.378], [0.346, 1.877, 21.072], [0.069, 5.196, 21.185], [0.842, 8.872, 21.914], [6.693, 0.03, 19.492], [9.29, 6.498, 12.781], [6.952, 5.316, 13.848], [6.32, 8.757, 16.701], [5.81, 3.971, 15.255], [9.142, 10.398, 13.255], [6.018, 1.233, 16.484], [2.306, 0.834, 19.618], [0.415, 3.266, 12.016], [2.708, 2.569, 17.146], [3.626, 5.346, 15.141], [4.784, 4.968, 13.583], [0.732, 2.754, 17.848], [6.972, 4.694, 15.068], [1.053, 9.484, 18.061], [2.561, 6.968, 15.747], [7.098, 4.536, 11.022], [3.776, 3.615, 12.711], [10.38, 10.049, 18.1], [2.783, 9.277, 19.039], [5.843, 2.312, 11.927]]}, "structure_after_r2SCAN": {"cell_angstrom": [10.5, 10.5, 29.0], "elements": "O O O Si O O Si Si O O O O O O Si O O Si Si O O O Si O O Si Si Si Si O O O Si Si O O O O O O O O O Si O Si O O O O O O Si Si Si O Si O Si O Si O O Si O Si Si O O O O O O O Hf Hf O O O Hf O O O Hf O Hf Hf O O O O Hf O Hf O O Hf O Hf O Hf O O Hf O Hf O O O O O O Hf O O O O Hf Hf Hf O O O O O Hf O Hf O O O Hf Hf Hf O O Hf O Hf O O O O O O O O O B B O O O O Sc Sc B O Sc O O B Sc O", "tags": "01010100010011000111100111110000001010000111001100110011100000001111001121211112211112222111111121111222212212222111221122211112121121122122112111111111111111111111", "positions_angstrom": [[1.491, 1.993, 8.904], [2.18, 4.24, 10.2], [9.067, 2.102, 5.399], [8.334, 9.03, 10.685], [9.126, 8.83, 7.556], [6.671, 8.309, 18.525], [10.117, 4.784, 8.28], [3.852, 3.66, 6.568], [1.049, 8.034, 7.623], [4.837, 8.558, 10.393], [8.272, 7.332, 5.556], [5.706, 0.946, 8.126], [7.273, 2.231, 9.683], [0.464, 10.186, 8.599], [5.2, 6.271, 7.182], [8.322, 10.027, 5.361], [3.523, 3.583, 8.128], [0.878, 0.71, 9.722], [1.994, 8.813, 11.361], [1.073, 5.758, 11.968], [4.913, 1.439, 15.248], [2.605, 4.09, 5.655], [10.39, 8.672, 8.559], [1.755, 10.33, 10.817], [0.714, 8.291, 12.21], [7.062, 2.948, 11.095], [9.855, 2.062, 11.878], [0.835, 4.495, 11.011], [1.323, 4.971, 6.03], [8.034, 4.657, 5.752], [4.728, 7.453, 6.176], [4.507, 6.543, 8.63], [7.152, 0.854, 8.877], [3.943, 8.838, 6.472], [2.398, 7.81, 10.109], [4.949, 4.838, 6.478], [10.146, 4.769, 9.899], [9.481, 3.463, 7.576], [6.614, 1.457, 5.68], [8.233, 0.871, 7.658], [0.058, 4.29, 5.29], [7.504, 10.096, 9.8], [3.739, 0.946, 12.864], [3.832, 7.897, 9.289], [1.112, 4.947, 7.658], [1.286, 8.006, 6.01], [10.063, 1.284, 10.478], [3.662, 2.144, 10.446], [4.82, 10.1, 6.045], [6.773, 6.34, 7.443], [8.253, 10.513, 14.304], [9.713, 8.388, 9.998], [9.26, 3.594, 5.959], [5.319, 1.043, 6.535], [2.748, 2.96, 9.389], [5.212, 6.738, 12.269], [4.2, 2.226, 12.002], [9.29, 6.03, 7.641], [9.034, 8.709, 5.932], [0.013, 8.662, 5.282], [8.076, 6.075, 6.559], [2.578, 8.879, 5.622], [1.52, 6.485, 5.533], [8.101, 0.973, 6.035], [7.366, 7.775, 10.864], [4.816, 8.316, 12.009], [0.184, 6.856, 12.744], [3.241, 8.644, 12.409], [3.565, 8.89, 8.051], [4.25, 2.17, 6.139], [8.682, 9.703, 12.114], [8.391, 2.715, 11.993], [6.36, 6.323, 22.79], [5.109, 6.141, 17.383], [3.648, 6.56, 22.889], [5.254, 9.735, 18.169], [3.008, 9.06, 15.221], [0.918, 4.576, 19.266], [1.985, 6.981, 19.901], [3.765, 2.657, 22.929], [7.672, 1.208, 22.931], [8.665, 10.124, 17.87], [3.823, 4.392, 18.992], [8.439, 8.456, 19.469], [7.675, 3.913, 18.034], [6.43, 8.25, 22.103], [0.866, 4.516, 21.32], [4.726, 8.273, 23.322], [9.946, 4.44, 22.909], [6.292, 5.441, 19.622], [5.583, 9.223, 13.096], [3.871, 4.728, 16.606], [0.47, 7.598, 16.805], [4.331, 10.23, 14.345], [7.699, 2.335, 20.533], [2.506, 6.183, 17.446], [9.022, 10.03, 22.724], [2.643, 10.253, 20.763], [7.072, 5.787, 17.878], [0.5, 6.789, 14.354], [7.6, 2.085, 18.511], [7.488, 9.008, 23.496], [7.775, 7.133, 20.958], [8.638, 6.06, 22.483], [5.155, 2.907, 21.496], [3.401, 2.46, 18.531], [2.179, 3.067, 21.847], [4.358, 6.347, 21.074], [9.578, 1.764, 17.949], [1.794, 5.973, 22.326], [2.443, 0.949, 23.088], [7.947, 9.964, 21.014], [5.85, 4.829, 21.341], [9.971, 0.983, 13.074], [3.778, 8.526, 18.633], [-0.158, 5.015, 16.907], [9.721, 7.72, 22.969], [3.638, 9.887, 22.559], [7.276, 6.134, 11.892], [7.618, 9.827, 15.982], [4.095, 4.607, 23.404], [4.956, 0.968, 23.049], [7.483, 4.247, 22.388], [3.675, 11.021, 17.92], [-0.072, 8.306, 19.582], [0.496, 6.479, 18.545], [6.825, 1.378, 16.677], [8.849, 2.752, 22.266], [7.648, 5.451, 15.821], [-0.33, 1.302, 22.876], [8.83, 6.76, 18.209], [9.573, 6.566, 15.807], [6.292, 1.067, 21.423], [3.784, 6.495, 19.074], [5.014, 2.843, 17.189], [2.341, 8.3, 22.785], [1.152, 1.171, 21.356], [8.308, 8.062, 15.71], [0.758, 7.778, 21.577], [5.263, 9.721, 21.156], [-0.208, 2.747, 20.838], [-0.462, 6.071, 20.918], [0.3, 9.746, 21.692], [6.033, 0.868, 19.245], [9.12, 6.501, 12.63], [6.791, 5.193, 13.6], [5.664, 9.52, 16.16], [5.476, 4.502, 15.287], [8.961, 10.54, 13.154], [5.57, 1.901, 16.311], [1.753, 1.687, 19.362], [0.45, 3.243, 11.967], [2.35, 3.246, 17.051], [3.238, 5.734, 14.94], [4.516, 5.168, 13.494], [0.457, 3.371, 17.807], [6.697, 5.03, 14.947], [0.57, 10.392, 17.692], [2.17, 7.368, 15.64], [6.928, 4.543, 10.84], [3.774, 3.642, 12.662], [9.871, 10.895, 17.832], [2.191, 10.007, 18.798], [5.838, 2.277, 11.893]]}, "run_times": ["melt and quench of 2 cells with the learned potential PET-MAD, 64 runs (164 atoms): 2,344 to 6,112 s each on 4 vCPUs (AMD EPYC, Intel Xeon).", "r²SCAN relaxation, 128 runs (164 atoms): 100 to 1,274 s each on 16 vCPUs (AMD EPYC, Intel Xeon).", "HSE06 single point, 4 runs (164 atoms): 484 to 896 s each on 16 vCPUs (AMD EPYC, Intel Xeon)."]}